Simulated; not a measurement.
{"formula": "SrPt2P3", "space_group": "P2_1/c", "property": "relaxed structure and formation energy", "method": {"name": "r²SCAN", "program": "our DFT code", "known_error": "On compounds other than oxides and halides in our tests, it missed measured formation enthalpies by 0.06 eV per atom and volumes by 1.6% on average. Its competing phases and elements may have used any of our builds. Put on one zero, their energies agreed within 0.13 meV per atom in nine of ten, but about one magnetic run in fifty ended in another state."}, "notes": ["A learned potential took the relaxation's first steps, and DFT finished it. No distortion of lower symmetry was looked for, except any that an order of spins or orbitals brings, so the crystal may be unstable against one.", "The values with spin–orbit coupling rest on a further run, with no atom moved. All the others leave it out. In our tests on six compounds, our DFT code and VASP differed by 0.01 eV per atom on average in the coupling's effect on the formation energy.", "The hull is built from a list of measured and predicted phases of these elements, in the same method. Most of those were relaxed by a learned potential and then loosely by DFT, which in a few left the potential's cell as it was.", "In our tests the cohesive energies of 22 transition metals missed by 0.4 eV per atom on average, and a compound carries its elements' errors in proportion.", "A label such as Pt1 counts that element's sites, in the structure's order.", "The formation energy is relative to fcc Sr (ferromagnetic in r²SCAN, unlike the real metal; the moments lower that metal by about 8 meV per Sr atom), fcc Pt and black P (measured enthalpies usually start from red P or else from white P, which lies higher).", "Our list of phases has no other structure of this formula, so none was compared."], "caution": "Some of these results are doubtful; see the notes after them.", "structure": {"cell": {"a": 8.091, "b": 5.827, "c": 11.401, "beta": 103.5}, "sites": [["Sr", "4e", 0.2358, 0.1282, 0.3585], ["Pt", "2a", 0, 0, 0], ["Pt", "2b", 0.5, 0, 0], ["Pt", "4e", 0.337, 0.511, 0.1613], ["P", "4e", 0.0624, 0.1221, 0.5729], ["P", "4e", 0.2719, 0.6196, 0.5909], ["P", "4e", 0.4535, 0.1473, 0.1794]], "relaxed_in": "r²SCAN", "before_relaxation": {"source": "a guess, made by putting other elements into another crystal's structure, and relaxing or resizing it with learned potentials", "space_group": "P2_1/c", "cell": {"a": 8.244, "b": 5.803, "c": 11.361, "beta": 104.63}, "sites": [["Sr", "4e", 0.2491, 0.0399, 0.3593], ["Pt", "2a", 0, 0, 0], ["Pt", "2b", 0.5, 0, 0], ["Pt", "4e", 0.3345, 0.5133, 0.1634], ["P", "4e", 0.0692, 0.1248, 0.569], ["P", "4e", 0.2738, 0.6206, 0.5832], ["P", "4e", 0.4519, 0.1515, 0.1789]]}}, "values": {"formation_energy_eV_per_atom": -0.99, "energy_above_hull_meV_per_atom": 38, "cohesive_energy_eV_per_atom": 4.88, "band_gap_eV": 0.34, "gap_is_direct": false, "least_direct_gap_eV": 0.76, "density_g_per_cm3": 7.25, "volume_Å3_per_atom": 21.78, "magnetic_order": "none", "formation_energy_with_spin_orbit_eV_per_atom": -0.972, "band_gap_with_spin_orbit_eV": 0.28, "least_direct_gap_with_spin_orbit_eV": 0.78, "dimensions_of_bonding": 3, "is_polar": false, "nearest_neighbours_Å": {"P–P": 2.21, "Pt–P": 2.31, "Sr–P": 2.99}, "neighbours": {"Sr": "10 P at 2.99 to 4.02 Å and 5 Pt at 3.20 to 3.58 Å [1 more P at 4.16 Å]", "Pt1 and Pt3": "4 P at 2.31 to 2.37 Å [PtP₄, with angles of 89 to 180°]", "Pt2": "4 P (2 at 2.33 and 2 at 2.42 Å) [PtP₄, flat, with angles of 56, 124 and 180°]", "P1": "1 P at 2.24 Å, 2 Pt at 2.35 and 2.37 Å and 3 Sr (1 at 3.07, 1 at 3.09 and 1 at 3.54 Å)", "P2": "1 P at 2.21 Å, 3 Pt (1 at 2.31, 1 at 2.32 and 1 at 2.42 Å) and 1 Sr at 3.45 Å", "P3": "1 P at 2.21 Å, 3 Pt (1 at 2.31, 1 at 2.32 and 1 at 2.33 Å) and 3 Sr (1 at 2.99, 1 at 3.86 and 1 at 3.90 Å)"}, "shortest_distances_of_other_pairs_Å": {"Pt–Pt": 3.78}, "lowest_mixture_of_other_formulas": [{"formula": "PtP2", "space_group": "Pa-3", "share_of_atoms": 0.5, "formation_energy_eV_per_atom": -0.794, "structure_is_from": "the Materials Project"}, {"formula": "SrPtP", "space_group": "P2_13", "share_of_atoms": 0.5, "formation_energy_eV_per_atom": -1.261, "structure_is_by_analogy": true}], "energy_above_that_mixture_meV_per_atom": 38}, "notes_on_the_results": {"notes": ["With a gap as narrow as this crystal's, r²SCAN can put the wrong valley lowest, as it does in Ge.", "The crystal's relaxation moved far from the starting structure.", "Through its 10 P, Sr shares faces with 2 Sr and 3 Pt, edges with 7 Sr and 7 Pt, and corners with 4 Sr and 4 Pt. Through its 4 P, Pt1 shares edges with 6 Sr, and corners with 6 Pt (Pt–P–Pt 118 to 124°). Through its 4 P, Pt2 shares faces with 2 Sr, edges with 4 Sr, and corners with 8 Pt (Pt–P–Pt 106 to 118°). Through its 4 P, Pt3 shares faces with 2 Sr, edges with 2 Sr, and corners with 4 Sr and 7 Pt (Pt–P–Pt 106 to 126°).", "No moments survive from a start with parallel spins.", "The band gap is indirect, from the zone-boundary point k = (0.5, 0, 0) to a point near k = (0.5, 0.44, 0). The least direct gap lies at a point near k = (0.45, 0.44, −0.13). Here k is in the reciprocal axes of the conventional cell.", "In r²SCAN, a gap as narrow as this crystal's is often half the real one, or less."]}, "run_times": {"relaxation_and_ground_state": ["The learned potential PET-MAD, first guess at the structure, which DFT may not use (24 atoms): 13 s on 4 vCPUs (Intel Xeon).", "Our DFT code, r²SCAN single point, 3 runs (24 atoms): from 17 s (24 k-points, spin-polarised) to 18 s (80 k-points) on 16 vCPUs (Intel Xeon), summing to 53 s.", "Our DFT code, r²SCAN single point (24 atoms, 24 k-points): 11 s on 4 vCPUs (AMD EPYC).", "Our DFT code, r²SCAN relaxation (24 atoms, 36 k-points, 8 steps): 38 s on 16 vCPUs (Intel Xeon).", "Our DFT code, r²SCAN single point with band energies, 4 runs (24 atoms, 50 k-points): from 18 s (bands at 17 k-points) to 57 s (bands at 109 k-points) on 16 vCPUs (Intel Xeon), summing to 2.0 min.", "Our DFT code, r²SCAN+SOC single point with band energies (24 atoms, 24 k-points, bands at 15 k-points): 65 s on 16 vCPUs (Intel Xeon).", "Together these used 75 vCPU-minutes."]}}